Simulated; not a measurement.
{"step": "CH3CH2CH2CH2* → CH3CH2CH2CH* + H*", "face": "ScSi(010)", "about": "Part of a network of reactions for the thermal atomic layer deposition of ScSi on itself. The slab was cut from the crystal at rev-vdW-DF2's lattice (a = 3.975, b = 9.870, c = 3.658 Å), and is 7.6 Å thick, with its lowest 50% of atoms held and Sc and Si outermost. In rev-vdW-DF2 it had the lowest surface energy of 26 endings of 9 low-index faces that aren't polar, each in its smallest cell, at chemical potentials midway between those of the film's equilibria with its two neighbouring solids. In rev-vdW-DF2's tests of this slab with Cl, CO and an adatom, a finer k-mesh than the energies' moved an energy of adsorption by up to 0.01 eV (0.6%), a wider cell (where the site was the same) by 0.007 eV (0.3%), and more held layers by 0.02 eV (1.1%), where the percentages are of those energies' mean size. Its low work function can bring the program's warning of density in the vacuum, but 7.5 Å more vacuum moved the energies of HN(CH₃)₂, CH₃ and Br by at most 0.001 eV (0.1% of their binding).", "method": "Plane-wave PAW DFT in our DFT code. rev-vdW-DF2 made the structures and vibrations, from starts that learned potentials proposed, and r²SCAN+rVV10, optB88-vdW and RPBE are single points on those structures. optB88-vdW is close kin to rev-vdW-DF2, so their agreement shows little, and RPBE has no dispersion, so it binds large fragments too weakly. A star marks what is adsorbed. Each fragment is alone in its cell on a clean face, where a film that grows is crowded and rough. Energies are electronic, with no zero-point energy unless they say so. The slab is Sc32Si32, with its lowest 32 atoms held, in a cell of 1.16 nm² by 25 Å, with a dipole correction. Its k-mesh is 2×2 shifted for structures and 3×3 for energies, which are extrapolated from a Gaussian smearing of 0.2 eV. Each energy had a search for lower electronic states. rev-vdW-DF2's also tested for a magnet, and the other methods have spin only where it found one. Wavenumbers are with the slab held still, so by the reduced mass the stretch of a bond to one of its atoms is too low, by up to about half where that atom is much the lighter. Reactants and products are each at their lowest found, and apart, from runs that aren't among those timed here. Atoms count as bonded within 1.22 times the sum of their covalent radii plus 0.1 Å, and hollows of different stacking aren't told apart.", "search": "The learned potential PET-MAD began 18 scans and 40 guesses with the bonds half made, and refined the lowest, which it also tried at 24 other places. Another learned potential climbed from 32 copies of the lowest tops. DFT tried 4 of the lowest paths, and a lower one may exist. Moves between sites and conformers are taken to be faster than the step. One calculator jumped between all these structures, which is the likely cause of any warning on its trajectory's energy.", "known_errors": ["Against 15 barriers of small molecules on Ru, Rh, Ir and NiAl, derived from measurements (three are those of functionals that match molecular beams, one of them RPBE), the mean absolute error was 0.41 eV (46% of the mean size) in rev-vdW-DF2, 0.50 (55%) in r²SCAN+rVV10, 0.35 (39%) in optB88-vdW and 0.16 (18%) in RPBE. On average rev-vdW-DF2 put the 7 from the gas 0.56 eV (77%) too low, the 5 splittings on the surface 0.29 eV (31%) too low and the 3 recombinations 0.28 eV (22%) too high. In rev-vdW-DF2, 29 differences between them of over 0.2 eV (0.87 on average) were 58% off, and 86% had the right sign. So rev-vdW-DF2 missed our pass mark (0.2 eV and 25%, with differences under 50% off and 85% right in sign). RPBE met it. Trends between faces are barely tested. No measured case had a halogen, a precursor or a large ligand, or was on Mo or a silicide.", "A random 162 steps were searched again on PET-MAD alone, about three times as hard and from another seed. In rev-vdW-DF2 its top was over 0.1 eV lower (about 14% of a typical barrier) in 24, and that much higher in 11. Only 10 of the lower ones were converged saddles that lead to the products, and those were at most 0.5 eV lower.", "As a test of the program alone, VASP made r²SCAN+rVV10 single points on the same structures for 1099 steps of smaller fragments without spin. Its barriers differed from our DFT code's by a mean 0.004 eV (0.6% of their mean size), and by at most 0.03."], "outcome": "The top is a saddle that was converged on DFT's forces, with a negative curvature along its mode. DFT relaxations from its two sides gave the structures before and after it. Those could stop at 0.05 eV/Å, so either may be a shelf and no true minimum.", "top_above_the_reactants_eV": {"rev-vdW-DF2": 1.68, "r²SCAN+rVV10": 1.81, "optB88-vdW": 1.68, "RPBE": 1.97, "range": "0.29 eV, 16% of their mean size (0.13 eV without RPBE)"}, "reaction_energy_eV": {"rev-vdW-DF2": 0.72, "r²SCAN+rVV10": 0.77, "optB88-vdW": 0.7, "RPBE": 1.03, "range": "0.33 eV, 41% of their mean size (0.07 eV without RPBE)", "signs": "agree"}, "rates": {"about": "By transition-state theory, at kT/h over the highest in free energy of the top and the two sides, with no tunnelling, diffusion or count of equivalent paths. Where two fragments meet, a constant is per site, and is to be multiplied by both coverages. The adsorbate's atoms vibrate harmonically on a rigid slab, with imaginary modes and those under 50 cm⁻¹ raised to that, which understates the entropy of what is loosely bound.", "°C": [200, 300, 400], "forward": {"rev-vdW-DF2_zero_point_change_to_the_top_eV": -0.23, "rev-vdW-DF2_prefactor_over_the_top_at_300_°C_per_s": "2.9e+12", "log10_rate_constant_per_s": {"rev-vdW-DF2": [-3.1, -0.3, 1.7], "r²SCAN+rVV10": [-4.5, -1.5, 0.7], "optB88-vdW": [-3.1, -0.3, 1.7], "RPBE": [-6.2, -2.9, -0.5], "range": [3.1, 2.6, 2.2], "range_without_RPBE": [1.4, 1.2, 1.0]}}, "backward": {"rev-vdW-DF2_zero_point_change_to_the_top_eV": -0.04, "rev-vdW-DF2_prefactor_over_the_top_at_300_°C_per_s": "9.5e+12", "log10_rate_constant_per_s": {"rev-vdW-DF2": [3.2, 5.0, 6.2], "r²SCAN+rVV10": [2.3, 4.2, 5.5], "optB88-vdW": [3.0, 4.8, 6.0], "RPBE": [3.3, 5.1, 6.3], "range": [1.0, 0.9, 0.8], "range_without_RPBE": [0.9, 0.8, 0.7]}}}, "in_rev-vdW-DF2": {"apart": {"CH3CH2CH2CH2*": "C to 2 Sc; C to 1 Sc; H to 1 Sc (×2)", "CH3CH2CH2CH*": "C to 2 Sc and 1 Si; C to 1 Sc; H to 1 Sc", "H*": "H to 2 Sc"}, "along_the_path": {"before": {"eV_against_the_top_on_the_structures_mesh": -1.56, "parting_C1–H3_Å": 1.11, "bonded": "C to 2 Sc; C to 1 Sc; H to 1 Sc"}, "top": {"eV_against_the_top_on_the_structures_mesh": 0.0, "parting_C1–H3_Å": 1.88, "bonded": "C to 2 Sc; H to 1 Sc (×3); C to 1 Sc"}, "after": {"eV_against_the_top_on_the_structures_mesh": -0.36, "parting_C1–H3_Å": 2.95, "bonded": "C to 2 Sc; H to 2 Sc; C to 1 Sc; H to 1 Sc"}}, "at_the_top": {"bonds_to_the_slab_Å": {"C1–Sc(s)": [2.13, 2.42], "H2–Sc(s)": [2.29], "H3–Sc(s)": [1.99], "C4–Sc(s)": [2.71], "H5–Sc(s)": [2.19]}, "own_bonds_Å": {"C1–C4": 1.5, "C4–H5": 1.14, "C4–C7": 1.55, "C7–C10": 1.53}, "bader_charge_e": -1.23, "bader_charges_e": {"C1": -0.64, "C4": 0.01, "C7": 0.07, "C10": -0.02}, "work_function_eV": {"clean": 2.93, "with_it": 2.84}, "d_band_centre_of_the_bonded_atoms_when_clean_eV": 1.38, "largest_move_of_a_slab_atom_Å": 0.38, "wavenumbers_cm-1": "943i 70 91 123 143 197 259 289 327 348 464 479 573 772 796 855 983 1018 1057 1097 1149 1171 1235 1264 1309 1316 1332 1408 1424 1440 1470 2510 2699 2812 2866 2889 2923 2975 2996", "structure_Å": "C1 0.00 0.00 1.82; H2 -0.15 1.00 2.31; H3 1.74 -0.33 1.18; C4 -0.47 -1.11 2.72; H5 -1.01 -1.94 2.16; H6 -1.23 -0.72 3.42; C7 0.58 -1.89 3.56; H8 0.05 -2.38 4.40; H9 1.29 -1.17 3.99; C10 1.34 -2.96 2.78; H11 2.08 -3.48 3.41; H12 1.88 -2.50 1.94; H13 0.63 -3.73 2.41; Sc(s) -1.42 -1.09 0.19; Sc(s) 0.84 1.18 0.25"}}, "run_times": ["a search for a fragment's poses with the learned potential PET-MAD (77 atoms): 338 s on 16 vCPUs (AMD EPYC).", "a search for a step's saddles with the learned potential PET-MAD (77 atoms): 485 s on 16 vCPUs (AMD EPYC).", "rev-vdW-DF2 search for a saddle and its ends in our DFT code, with the learned potential PET-MAD choosing the steps, 2 runs (77 atoms): 726 to 918 s each on 16 vCPUs (Intel Xeon).", "rev-vdW-DF2 relaxation of a slab in our DFT code (64 atoms): 66 s on 16 vCPUs (Intel Xeon).", "rev-vdW-DF2 single point on a slab in our DFT code, with a search for lower electronic states, 3 runs (64 to 77 atoms): 26 to 535 s each on 16 vCPUs (AMD EPYC, Intel Xeon).", "r²SCAN+rVV10 single point on a slab in our DFT code, with a search for lower electronic states, 2 runs (64 to 77 atoms): 97 to 99 s each on 16 vCPUs (AMD EPYC).", "optB88-vdW single point on a slab in our DFT code, with a search for lower electronic states, 2 runs (64 to 77 atoms): 34 to 39 s each on 16 vCPUs (AMD EPYC).", "RPBE single point on a slab in our DFT code, with a search for lower electronic states, 2 runs (64 to 77 atoms): 47 to 48 s each on 16 vCPUs (Intel Xeon).", "searches for saddles and their ends with a learned potential, and not DFT (77 atoms): 29 s on one shared H100.", "rev-vdW-DF2 force constants of an adsorbate by finite differences in our DFT code, 3 runs (77 atoms): 275 to 401 s each on 16 vCPUs (AMD EPYC, Intel Xeon)."]}